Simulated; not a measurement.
{"formula": "La3Ir3O11", "space_group": "Pn-3", "property": "electric field gradients and quadrupole couplings", "method": {"name": "r²SCAN", "program": "dft", "known_error": "These runs use the DFT code's usual PAW data, as the ground state did."}, "notes": ["The gradients are for atoms at rest. Vzz is the tensor's principal value of largest size. A coupling is the size of eQVzz/h, for the isotope's tabulated quadrupole moment Q (Stone, IAEA, INDC(NDS)-0833, 2021). A site's number counts its element's sites in the structure's order.", "Spin–orbit coupling is left out, which can move the gradients at and beside Ir. In our tests it moved some heavy elements' by next to nothing, and Bi's in Bi₂Se₃ by over half.", "The gradient at Ir depends on how its open d shell is filled, which spin–orbit coupling, left out here, can change. In our tests on four salts of Fe with nearly degenerate d orbitals, the splittings were mostly 1.6 to 3 times too large.", "The remaining notes are on the crystal's structure and ground state.", "Without a U, r²SCAN can turn an insulating oxide or halide with moments into a metal.", "The magnetic orders were compared without spin–orbit coupling, which is strong on Ir, and can change which is lowest.", "r²SCAN can give a metal moments that are too large, or that the real one lacks, and can choose the wrong order."], "caution": "The crystal's structure or ground state is in some doubt; see the notes after the results.", "values": {"sites": {"La1": {"Vzz_1e21_V_per_m2": -17.6, "asymmetry": 0.0, "isotope": "139La", "quadrupole_coupling_size_MHz": 87.7, "highest_NQR_line_MHz": 18.8}, "La2": {"Vzz_1e21_V_per_m2": 4.17, "asymmetry": 0.0, "isotope": "139La", "quadrupole_coupling_size_MHz": 20.8, "highest_NQR_line_MHz": 4.45}, "Ir": {"Vzz_1e21_V_per_m2": -20.7, "asymmetry": 0.63, "Vzz_axis": "along ⟨100⟩", "isotope": "191Ir", "quadrupole_coupling_size_MHz": 408, "highest_NQR_line_MHz": 217}, "O1": {"Vzz_1e21_V_per_m2": -0.12, "asymmetry": 0.0, "isotope": "17O", "quadrupole_coupling_size_MHz": 0.073, "highest_NQR_line_MHz": 0.022}, "O2": {"Vzz_1e21_V_per_m2": 5.87, "asymmetry": 0.53, "isotope": "17O", "quadrupole_coupling_size_MHz": 3.63, "highest_NQR_line_MHz": 1.04}, "O3": {"Vzz_1e21_V_per_m2": 7.94, "asymmetry": 0.28, "isotope": "17O", "quadrupole_coupling_size_MHz": 4.92, "highest_NQR_line_MHz": 1.45}}}, "structure": {"origin_choice": 2, "cell": {"a": 9.501}, "sites": [["La", "4b", 0, 0, 0], ["La", "8e", 0.3863, 0.3863, 0.3863], ["Ir", "12g", 0.0926, 0.75, 0.25], ["O", "8e", 0.1444, 0.1444, 0.1444], ["O", "12f", 0.614, 0.25, 0.25], ["O", "24h", 0.042, 0.0852, 0.747]], "relaxed_in": "r²SCAN", "starting_structure": "a measured one from the Crystallography Open Database"}, "ground_state": {"method": "r²SCAN", "program": "dft", "energy_above_hull_meV_per_atom": 0, "magnetic_order": "ferrimagnetic", "kind_of_order_is_decided_in_this_method": false}, "notes_on_the_results": {"notes": ["By Löwdin's projections in the DFT code, Ir's d orbitals hold 6.96 electrons, and dxy + dx²−y² − (dxz + dyz)/2 − dz² is −0.31, with z along the axis of Vzz. These counts move charge from anions to cations, so they compare only between sites with like neighbours, and to about 0.03 electron. A positive imbalance makes Vzz more positive, but uneven p orbitals, which aren't counted, often outweigh it.", "The gradient at Ir is less sure than the known error says.", "At La1, La2, O1, O2 and O3, a coarser mesh of k-points may change the gradient by up to a quarter, or by 0.04 × 10²¹ V/m² where it is small.", "The gradients are those of the magnetic state, whose order, uneven filling of the orbitals or slight distortion can give a site a gradient or an asymmetry that the structure's symmetry forbids. Where it makes a site's atoms differ, the largest is given. Vzz runs from −20.7 to −18.6 at Ir, from +3.65 to +4.17 at La2, from −0.12 to −0.10 at O1, from +5.53 to +5.87 at O2 and from +7.60 to +7.94 at O3. An NQR line leaves out the hyperfine field of that order, which would split it.", "The remaining notes are on the crystal's structure and ground state.", "The magnetic order is undecided, since the lowest states are too close to rank with confidence."]}, "run_times": {"this_property": ["r²SCAN single point with electric field gradients (68 atoms, 128 k-points, spin-polarised): 3.4 min on 16 vCPUs (Intel Xeon).", "r²SCAN single point with electric field gradients on a coarser k-mesh as a check (68 atoms, 54 k-points, spin-polarised): 75 s on 16 vCPUs (Intel Xeon).", "r²SCAN single point (68 atoms, 108 k-points, spin-polarised): 4.5 min on 16 vCPUs (AMD EPYC).", "Together these used 2.4 vCPU-hours."]}}